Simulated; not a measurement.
{"formula": "BaMgPd2In4", "space_group": "Amm2", "property": "orbital make-up of the electronic states", "method": {"name": "r²SCAN, with Löwdin's projections of the states", "program": "our DFT code", "known_error": "In our tests on 61 crystals, our DFT code and VASP agreed within 0.05 eV on a centre and 1 point on a share nine times in ten, but another choice of orbitals often changes a share by 10 to 60% of itself, and typically moves a centre by 0.1 eV, or by 0.3 for an early metal's d and 0.7 for a metal's p."}, "notes": ["Our DFT code projects the states on free atoms' orbitals, made orthogonal by Löwdin's method, and our own script averages over energy, so counts and shares are approximate.", "A shell's centre is the mean energy of the middle 80% of its filled states, over all its element's atoms, and its marks are the means around their 10% and 90% points. Its count includes its share of the bonds, so a formally empty shell has one too.", "Energies are from the Fermi level, and states are counted down to −12 eV, or −17 for Ba 5p, In 5s and In 5p. A shell may have gaps between its marks, so its centre is a mean and needn't be a level. Weight in a distant band can pull a mark far out, and the centre too.", "Densities of states are of both spins, and are converged to about 5%, except beside narrow peaks and in dips. Those at the Fermi level are averaged over about 0.1 eV, so beside a steep edge they take in its tail.", "The rest of the states lies in shells that aren't named, such as most elements' outer s, or in no orbital, as between the atoms. Most metals' empty p shells aren't projected on, so their neighbours' counts and shares take in part of that weight.", "The empty d shell of Ba is projected on for the shares, and not for the counts.", "The d shell of Ba is wide enough to take in part of the neighbours' states, so its weight at the Fermi level can be too high.", "These states are calculated without spin–orbit coupling, which would split Ba 5p and In 5p."], "values": {"filled_shells": {"Ba 5p": {"electrons_per_atom": 5.9, "centre_eV": -13.54, "lower_mark_eV": -13.8, "upper_mark_eV": -12.0}, "Pd 4d": {"electrons_per_atom": 9.4, "centre_eV": -3.17, "lower_mark_eV": -4.2, "upper_mark_eV": -2.1}, "In 5s": {"electrons_per_atom": 1.2, "centre_eV": -5.56, "lower_mark_eV": -7.9, "upper_mark_eV": -1.6}, "In 5p": {"electrons_per_atom": 2.3, "centre_eV": -2.74, "lower_mark_eV": -6.9, "upper_mark_eV": -0.5}}, "states_at_the_fermi_level_per_eV_per_atom": 0.3, "mean_states_per_eV_per_atom_in_ranges_from_the_fermi_level": {"−1.5 to 0 eV": 0.43, "−0.3 to 0 eV": 0.32, "0 to 0.3 eV": 0.27, "0 to 1.5 eV": 0.35}, "shares_at_the_fermi_level_percent": {"In 5p": 55, "Ba 5d": 12, "Pd 4d": 12, "In 5s": 8, "the rest": 12}, "states_at_the_fermi_level_per_eV_per_atom_of_its_element": {"Ba 5d": 0.3, "Pd 4d": 0.15, "In 5s": 0.051, "In 5p": 0.33}}, "structure": {"cell": {"a": 8.011, "b": 4.574, "c": 10.305}, "sites": [["Ba", "2a", 0, 0, 0], ["Mg", "2b", 0.5, 0, 0.1234], ["Pd", "2a", 0, 0, 0.2812], ["Pd", "2b", 0.5, 0, 0.856], ["In", "4c", 0.218, 0, 0.7055], ["In", "4c", 0.3133, 0, 0.4097]], "relaxed_in": "r²SCAN", "starting_structure": "a calculated one from the Open Quantum Materials Database"}, "ground_state": {"method": "r²SCAN", "program": "our DFT code", "energy_above_hull_meV_per_atom": 110, "magnetic_order": "none"}, "notes_on_the_results": {"notes": ["Within 1.5 eV of the Fermi level the density of states, per eV and atom and averaged over about 0.1 eV, is highest (0.59) at −0.95 eV. Within 1.5 eV of the Fermi level it is lowest (0.26) at +0.20 eV."]}, "run_times": {"this_property": ["Our DFT code, r²SCAN single point with density of states, 2 runs (8 atoms, 405 k-points, 2,048-point k-mesh for the density of states): 37 to 42 s each on 16 vCPUs (AMD EPYC).", "Of these, the runs added for the analysis of the shells (methods run: r²SCAN) used 11 vCPU-minutes.", "Of these, the runs added for the analysis of the Fermi level (methods run: r²SCAN) used 9.9 vCPU-minutes.", "A calculation may also rest on runs that weren't added for it."]}}